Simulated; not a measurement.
{"title": "On fluorinated α-Al₂O₃(0001), with 10.2 F per nm², HI hands one I to one Al atom, and leaves with one of the surface's halogen atoms", "sort": "barrier of a ligand exchange", "process": "A model of a step in thermal atomic layer etching. Materials and reagents are varied systematically, so this pair needn't be a known or workable etch.", "equation": "F* + HI → I* + HF", "notation": "A star marks what is bound to the surface. Each gas is the one written molecule, though some would condense or form dimers, as those of Al and Ga do strongly.", "surface": "fluorinated α-Al₂O₃(0001), with 10.2 F per nm². The reacting atom is one of the top Al atoms, chosen for its bonds to F. It starts with 2 O and 2 F as neighbours, of which 1 F is terminal. Only paths that hand the ligand to that atom were searched.", "series": [{"series": "On fluorides and fluorinated surfaces, HI hands one I to a metal atom, and leaves with one of the surface's halogen atoms", "what_changes": "the surface", "here": "fluorinated α-Al₂O₃(0001), with 10.2 F per nm²"}, {"series": "On surfaces of Al₂O₃ that end in a halide, HI hands one I to a metal atom, and leaves with one of the surface's halogen atoms", "what_changes": "the face or the site", "here": "fluorinated α-Al₂O₃(0001), with 10.2 F per nm²"}, {"series": "On fluorinated α-Al₂O₃(0001), with 10.2 F per nm², a reagent hands one I to one Al atom, and leaves with one of the surface's halogen atoms", "what_changes": "the reagent", "here": "HI"}, {"series": "On fluorinated α-Al₂O₃(0001), with 10.2 F per nm², HL hands one L to one Al atom, and leaves with one of the surface's halogen atoms", "what_changes": "the ligand L", "here": "I"}], "method": {"slab": "The slab was cut from the bulk crystal, with 4 Al–O₃–Al layers, of which the lowest is held. Some of the top layer's O were each exchanged for two F, at places that were sought with the learned potential PET-MAD and ranked in r²SCAN+rVV10. Its back has the same ending, which is held too. For this record DFT relaxed all but the 42 held atoms of the slab's 154 (Al₅₆O₇₀F₂₈), in a periodic cell of 12.58 by 12.58 Å at 120° (1.37 nm²) that is 27.5 Å high.", "dft": "Plane-wave PAW DFT, with a cutoff of 570 eV (around which the plane waves fade out), the Γ point alone, Gaussian smearing of 0.02 eV and a dipole correction. Each gas is one molecule in a box, at the same cutoff. Structures were converged on r²SCAN+rVV10's own forces, to 0.03 eV/Å unless a doubt says otherwise, by our optimiser, in which a learned potential only chooses the next point. Each energy is then a single point with a search for lower electronic states, magnetic ones included. The values in HSE06-D3(BJ), rev-vdW-DF2, RPBE and ωB97M-V are such single points on r²SCAN+rVV10's structures, and not those methods' own minima or saddles. RPBE has no dispersion term, so can put a state that dispersion binds, as it does a large adsorbed molecule, far too high.", "search": "Paths were searched with the potential PET-MAD (PET-MAD-S 1.6, learned from r²SCAN without spin), with D3(BJ) added. From 15 choices of reacting atoms it relaxed 213 poses with the bonds half made, tried to climb from 36 of them to saddles, and drove the bonds from 20 other starts, and found 33 paths, repeats included. The choices were of these sorts: H goes to a terminal F of the same Al atom; H goes to a terminal F that isn't bonded to that Al atom; H goes to a bridging F of the same Al atom; H goes to a bridging F that isn't bonded to that Al atom. 2 of the lowest paths were then tried in DFT. The record gives one that runs downhill from the gas if there is one, and otherwise the lowest, preferring those without side reactions. Each saddle has a negative curvature in DFT, and was followed down on both sides. A lower path, or another reaction altogether, may exist. Any barrier between the gas and the path's start wasn't searched for in DFT. Where a path's products lie above its saddle, it was ranked mostly by their energy in the potential. The potential also searched for deeper bound states, from about 30 starts in which the ligand had already passed.", "zero_point_terms": "They are harmonic, from the vibrations of 7 atoms at and around the reacting bonds, with all the others held.", "warnings": "The optimiser's points go through the program's interface for dynamics, which can warn of a trajectory's energy whenever the search jumps to an unrelated structure. A real change of electronic state at a given structure shows against its single point, and is then listed as a doubt."}, "known_errors": ["This sort missed our check against the temperatures at which chlorosilanes begin to exchange Cl for F on fluoride powders, which tests only an order. Over 14 cases, the path's highest point over the free reagent in r²SCAN+rVV10 put 16 of 22 like pairs (73%) in the measured order, where the mark was 75% and chance gives 50%. No other reagent or sort of surface was tested. Si(CH₃)₄, which doesn't react, lay above SiCl₄ on 5 of the 5 fluorides that have both values, where the mark was 5 of 6. No single step's measured barrier was found.", "A search with twice the effort and another seed led DFT to a highest saddle or a product over 0.1 eV lower in 8 of 28 repeated cases (by up to 1.19 eV), and to another sort of outcome in 3. On bare oxides alone, it found a lower one in 4 of 7. A finer k-mesh changed 14 cases' energies by 0.003 eV on average (0.4% of their mean size), and by at most 0.01.", "Molecules and crystals passed our check of the changes between like cases, against measured or tabulated enthalpies, which include the vibrations that these energies lack. r²SCAN+rVV10's mean errors, with their shares of the enthalpies' mean size, were 0.17 eV (5%) for 19 sublimations of halides, 0.10 eV (9%) for 13 gaseous dimers and adducts, 0.31 eV (33%) for 9 gas reactions that each exchange two to four F for Cl (half of it from InF₃ alone) and 0.33 eV (35%) for 4 reactions that form gaseous acetylacetonates. In the first two groups its values mostly lie above the enthalpies. On r²SCAN+rVV10's structures the four shares were 4, 8, 50 and 52% in HSE06-D3(BJ); 11, 10, 39 and 46% in rev-vdW-DF2; 43, 42, 41 and 53% in RPBE; 4, 5, 35 and 24% in ωB97M-V.", "Energies are electronic ones, extrapolated to no smearing, with no zero-point, thermal or entropy terms and no spin–orbit coupling. They hold for this slab and coverage, and the slab's size wasn't varied for this case."], "doubts": ["Some of these results are doubtful; see the notes after them."], "reacting_bonds": {"site_and_mechanism": "H goes to a terminal F of the same Al atom", "bonds_to_form": ["I156–Al144", "H155–F153"], "bonds_to_break": ["H155–I156"], "bonds_free_to_break_or_stay": ["F153–Al144"]}, "outcome": "One saddle was found on the path. This path's largest rise is from the path's start to the products apart. Off this path, a larger rise is the leaving molecule's desorption (with any later settling of the surface), after the exchange, from the most strongly bound state that a separate search found.", "values": [{"quantity": "barrier", "definition": "The energy of the saddle less that of the path's start.", "eV": {"r²SCAN+rVV10": 0.44, "HSE06-D3(BJ)": 0.43, "rev-vdW-DF2": 0.43, "RPBE": 0.45, "ωB97M-V": 0.58}, "agreement": "The slab's 4 methods with dispersion span 0.15 eV, or 34% of r²SCAN+rVV10's value.", "zero_point_term_to_add_eV": {"r²SCAN+rVV10": -0.04}}, {"quantity": "saddle's energy from the gas", "definition": "The energy of the saddle less that of the reactants apart. It's negative where the saddle lies below the gas's level.", "eV": {"r²SCAN+rVV10": 0.1, "HSE06-D3(BJ)": 0.06, "rev-vdW-DF2": 0.2, "RPBE": 0.71, "ωB97M-V": 0.24}, "agreement": "The slab's 4 methods with dispersion agree on the sign, and span 0.18 eV. RPBE, without dispersion, has the same sign as r²SCAN+rVV10.", "zero_point_term_to_add_eV": {"r²SCAN+rVV10": 0.01}}, {"quantity": "reverse barrier", "definition": "The energy of the saddle less that of the path's end.", "eV": {"r²SCAN+rVV10": 0.06, "HSE06-D3(BJ)": 0.12, "rev-vdW-DF2": 0.05, "RPBE": 0.08, "ωB97M-V": 0.18}, "agreement": "The slab's 4 methods with dispersion span 0.13 eV.", "zero_point_term_to_add_eV": {"r²SCAN+rVV10": -0.1}}, {"quantity": "largest rise", "definition": "Each method's own largest rise from one state to a later one, between the reactants and the products, among the path's states that it calculated. In r²SCAN+rVV10 it's from the path's start to the products apart.", "eV": {"r²SCAN+rVV10": 0.62, "HSE06-D3(BJ)": 0.43, "rev-vdW-DF2": 0.52, "RPBE": 0.71, "ωB97M-V": 0.58}, "agreement": "The slab's 4 methods with dispersion span 0.19 eV, or 31% of r²SCAN+rVV10's value.", "zero_point_term_to_add_eV": {"r²SCAN+rVV10": 0.02}}, {"quantity": "adsorption energy", "definition": "The energy of the path's start less that of the reactants apart. It's negative where the gas binds, before it reacts. Only places near the reacting sites were searched.", "eV": {"r²SCAN+rVV10": -0.34, "HSE06-D3(BJ)": -0.37, "rev-vdW-DF2": -0.23, "RPBE": 0.25, "ωB97M-V": -0.34}, "agreement": "The slab's 4 methods with dispersion agree on the sign, and span 0.14 eV, or 41% of r²SCAN+rVV10's value. RPBE, without dispersion, has the opposite sign to r²SCAN+rVV10.", "zero_point_term_to_add_eV": {"r²SCAN+rVV10": 0.04}}, {"quantity": "reaction energy", "definition": "The energy of the products apart less that of the reactants apart. It's negative where the step releases energy. The surface after was relaxed from this path's end, and may not be in its lowest form.", "eV": {"r²SCAN+rVV10": 0.28, "HSE06-D3(BJ)": 0.04, "rev-vdW-DF2": 0.29, "RPBE": 0.38, "ωB97M-V": 0.24}, "agreement": "The slab's 4 methods with dispersion agree on the sign, and span 0.25 eV, or 89% of r²SCAN+rVV10's value. RPBE, without dispersion, has the same sign as r²SCAN+rVV10.", "zero_point_term_to_add_eV": {"r²SCAN+rVV10": 0.06}}, {"quantity": "reaction energy before anything leaves", "definition": "The energy of the path's end less that of the reactants apart.", "eV": {"r²SCAN+rVV10": 0.04, "HSE06-D3(BJ)": -0.06, "rev-vdW-DF2": 0.15, "RPBE": 0.63, "ωB97M-V": 0.06}, "agreement": "The slab's 4 methods with dispersion disagree on the sign, and span 0.21 eV. RPBE, without dispersion, has the same sign as r²SCAN+rVV10.", "zero_point_term_to_add_eV": {"r²SCAN+rVV10": 0.11}}, {"quantity": "desorption energy of what leaves", "definition": "The energy of the products apart less that of the path's end. It includes the surface's relaxation afterwards, and no barrier to it was searched for.", "eV": {"r²SCAN+rVV10": 0.24, "HSE06-D3(BJ)": 0.11, "rev-vdW-DF2": 0.13, "RPBE": -0.25, "ωB97M-V": 0.17}, "agreement": "The slab's 4 methods with dispersion agree on the sign, and span 0.13 eV, or 54% of r²SCAN+rVV10's value. RPBE, without dispersion, has the opposite sign to r²SCAN+rVV10.", "zero_point_term_to_add_eV": {"r²SCAN+rVV10": -0.05}}, {"quantity": "energy of the deepest bound state that a separate search found", "definition": "From the reactants apart. The potential proposed it, and DFT relaxed it. The way into it wasn't calculated. In it the exchange is done, and the molecule that is to leave is still adsorbed. It has the bonds Al144–I156 2.44, Al145–F153 1.88 and F153–H155 1.00 Å.", "eV": {"r²SCAN+rVV10": -0.6, "HSE06-D3(BJ)": -0.66, "rev-vdW-DF2": -0.4, "RPBE": 0.17, "ωB97M-V": -0.55}, "agreement": "The slab's 4 methods with dispersion agree on the sign, and span 0.26 eV, or 43% of r²SCAN+rVV10's value. RPBE, without dispersion, has the opposite sign to r²SCAN+rVV10."}, {"quantity": "rise from that state", "definition": "The energy of the leaving gas and the surface after the step, less that state's. It is the leaving molecule's desorption (with any later settling of the surface), after the exchange, from the most strongly bound state that a separate search found. It matters only if the molecule reaches that state. The other values count from the path's own states.", "eV": {"r²SCAN+rVV10": 0.89, "HSE06-D3(BJ)": 0.71, "rev-vdW-DF2": 0.69, "RPBE": 0.21, "ωB97M-V": 0.79}, "agreement": "The slab's 4 methods with dispersion span 0.20 eV, or 22% of r²SCAN+rVV10's value."}], "rate_constants": {"about": "log₁₀ of rates in s⁻¹ over one saddle at one site, by harmonic transition-state theory. Each takes its method's energies, and r²SCAN+rVV10's quantum vibrations of the atoms that the zero-point terms cover, with those under 50 cm⁻¹ raised to that. The spread is that of the methods with dispersion. It isn't the whole error, since tunnelling, other paths, anharmonic motion and the other atoms' entropy are left out. None is given where a barrier is too low for the theory, or from a molecule that the method binds by under 3kT. They haven't been checked against measurements, and aren't rates of growth or etching.", "tables": [{"of": "From the gas over the saddle. It's for a free site and an ideal gas at 1 Torr, and holds while adsorbed molecules mostly desorb again. None is given where they would mostly fill the site. The products lie above this saddle, so the whole step can be far slower.", "rates": [{"celsius": 150, "log10_per_second": {"r²SCAN+rVV10": 1.1, "HSE06-D3(BJ)": 1.6, "rev-vdW-DF2": -0.1, "RPBE": -6.1, "ωB97M-V": -0.6}, "spread_in_decades": 2.2}, {"celsius": 250, "log10_per_second": {"r²SCAN+rVV10": 1.3, "HSE06-D3(BJ)": 1.7, "rev-vdW-DF2": 0.4, "RPBE": -4.5, "ωB97M-V": 0.0}, "spread_in_decades": 1.7}, {"celsius": 350, "log10_per_second": {"r²SCAN+rVV10": 1.6, "HSE06-D3(BJ)": 1.9, "rev-vdW-DF2": 0.8, "RPBE": -3.3, "ωB97M-V": 0.4}, "spread_in_decades": 1.5}]}, {"of": "From the path's start over the saddle. The molecule can desorb instead, so this doesn't rank gases by how readily they react. The products lie above this saddle, so the whole step can be far slower.", "rates": [{"celsius": 150, "log10_per_second": {"r²SCAN+rVV10": 7.6, "HSE06-D3(BJ)": 7.7, "rev-vdW-DF2": 7.7, "RPBE": null, "ωB97M-V": 6.0}, "spread_in_decades": 1.7}, {"celsius": 250, "log10_per_second": {"r²SCAN+rVV10": 8.5, "HSE06-D3(BJ)": 8.6, "rev-vdW-DF2": 8.6, "RPBE": null, "ωB97M-V": 7.2}, "spread_in_decades": 1.4}, {"celsius": 350, "log10_per_second": {"r²SCAN+rVV10": 9.1, "HSE06-D3(BJ)": 9.2, "rev-vdW-DF2": 9.2, "RPBE": null, "ωB97M-V": 8.0}, "spread_in_decades": 1.2}]}, {"of": "Backwards from the path's end over the saddle. The molecule can desorb instead, so this doesn't rank gases by how readily they react.", "rates": [{"celsius": 150, "log10_per_second": {"r²SCAN+rVV10": null, "HSE06-D3(BJ)": null, "rev-vdW-DF2": null, "RPBE": null, "ωB97M-V": 11.8}}]}]}, "notes": ["Where two minima follow each other on the path, the saddle between them wasn't located. They can differ in conformation or in bonding.", "The potential also found a route to the products apart with no saddle, whose top it puts at +0.3 eV, so the gas may be able to leave without crossing this one."], "states": {"about": "All of these are r²SCAN+rVV10's, unless a key names another method. An atom's number is its place in the cell, and a bonded neighbour is any atom within about 1.3 times the sum of the covalent radii, which at a saddle can be a mere contact. Energies count from the surface before the step, with any arriving gas far away. An imaginary wavenumber is from DFT's curvature along a direction that the optimiser's model gave, so its size is a lower limit. Stiff vibrations are the harmonic ones above 1300 cm⁻¹, of the atoms around the reacting bonds alone. A slab's gap and edges are those of the whole thin slab at its k-points, surface states and underside included, so they aren't the material's own. Where a molecule has no bound empty level, its LUMO is a state of its box. The dipole is the whole cell's, and is positive where its positive end is on top.", "in_order": [{"state": "the surface before the step", "is": "a minimum", "lengths_Å": {"F153–Al144": 1.63}, "bonded_neighbours_Å": {"Al144": "F153 1.63, F137 1.87, O130 1.75, O125 1.75", "F153": "Al144 1.63"}, "bader_charges_e": {"Al144": 2.6, "F153": -0.86}, "gap_eV": {"r²SCAN+rVV10": 6.53, "HSE06-D3(BJ)": 7.62}, "band_edges_from_the_vacuum_eV": {"r²SCAN+rVV10": {"highest_filled": -10.26, "lowest_empty": -3.73}, "HSE06-D3(BJ)": {"highest_filled": -11.18, "lowest_empty": -3.56}}, "dipole_e_Å": -0.01}, {"state": "the arriving gas", "is": "a molecule of HI", "lengths_Å": {"H155–I156": 1.61}, "stiff_vibrations_per_cm": [2320], "bonded_neighbours_Å": {"H155": "I156 1.61", "I156": "H155 1.61"}, "bader_charges_e": {"H155": -0.06, "I156": 0.06}, "homo_lumo_gap_eV": {"r²SCAN+rVV10": 5.61, "HSE06-D3(BJ)": 6.19}}, {"state": "the path's start", "is": "a minimum", "energy_eV": -0.34, "lengths_Å": {"I156–Al144": 3.33, "H155–F153": 2.55, "H155–I156": 1.62, "F153–Al144": 1.64}, "stiff_vibrations_per_cm": [2291], "bonded_neighbours_Å": {"Al144": "F153 1.64, F137 1.95, O130 1.76, O125 1.76", "F153": "Al144 1.64", "H155": "I156 1.62", "I156": "H155 1.62"}, "bader_charges_e": {"Al144": 2.59, "F153": -0.89, "H155": -0.04, "I156": 0.11, "sum over the atoms from the gas": 0.08}, "gap_eV": {"r²SCAN+rVV10": 4.64, "HSE06-D3(BJ)": 5.3}, "dipole_e_Å": 0.37}, {"state": "intermediate 1", "is": "a minimum", "energy_eV": -0.33, "lengths_Å": {"I156–Al144": 3.11, "H155–F153": 2.38, "H155–I156": 1.62, "F153–Al144": 1.65}}, {"state": "the saddle", "is": "a saddle", "energy_eV": 0.1, "lengths_Å": {"I156–Al144": 2.69, "H155–F153": 1.13, "H155–I156": 1.94, "F153–Al144": 1.83}, "angles_deg": {"H155–I156–Al144": 53, "F153–Al144–I156": 77, "I156–H155–F153": 139, "Al144–F153–H155": 91}, "imaginary_wavenumber_per_cm": 258, "stiff_vibrations_per_cm": [1390], "bonded_neighbours_Å": {"Al144": "O130 1.76, O125 1.76, F153 1.83, F137 2.09, I156 2.69", "F153": "H155 1.13, Al144 1.83", "H155": "F153 1.13, I156 1.94", "I156": "H155 1.94, Al144 2.69"}, "bader_charges_e": {"Al144": 2.56, "F153": -0.79, "H155": 0.51, "I156": -0.5}, "gap_eV": {"r²SCAN+rVV10": 4.85, "HSE06-D3(BJ)": 5.5}, "dipole_e_Å": 0.45}, {"state": "the path's end", "is": "a minimum", "energy_eV": 0.04, "lengths_Å": {"I156–Al144": 2.55, "H155–F153": 0.97, "H155–I156": 2.35, "F153–Al144": 2.09}, "stiff_vibrations_per_cm": [3209], "bonded_neighbours_Å": {"Al144": "O130 1.76, O125 1.78, F137 1.96, F153 2.09, I156 2.55", "F153": "H155 0.97, Al144 2.09", "H155": "F153 0.97", "I156": "Al144 2.55"}, "bader_charges_e": {"Al144": 2.53, "F153": -0.8, "H155": 0.71, "I156": -0.67}, "gap_eV": {"r²SCAN+rVV10": 4.76, "HSE06-D3(BJ)": 5.39}, "dipole_e_Å": 0.45}, {"state": "the surface after the step", "is": "a minimum", "lengths_Å": {"I156–Al144": 2.43}, "bonded_neighbours_Å": {"Al144": "O130 1.76, O125 1.76, F137 1.90, I156 2.43", "I156": "Al144 2.43"}, "bader_charges_e": {"Al144": 2.5, "I156": -0.72}, "gap_eV": {"r²SCAN+rVV10": 4.58, "HSE06-D3(BJ)": 5.2}, "band_edges_from_the_vacuum_eV": {"r²SCAN+rVV10": {"highest_filled": -8.02, "lowest_empty": -3.44}, "HSE06-D3(BJ)": {"highest_filled": -8.46, "lowest_empty": -3.26}}, "dipole_e_Å": 0.21}, {"state": "the leaving gas", "is": "a molecule of HF", "lengths_Å": {"H155–F153": 0.92}, "stiff_vibrations_per_cm": [4093], "bonded_neighbours_Å": {"F153": "H155 0.92", "H155": "F153 0.92"}, "bader_charges_e": {"F153": -0.72, "H155": 0.72}, "homo_lumo_gap_eV": {"r²SCAN+rVV10": 9.74, "HSE06-D3(BJ)": 10.74}}]}, "structures": {"about": "Positions in Å of the reacting groups and the atoms that hold them, with the vacuum along +z. The minima and saddles are r²SCAN+rVV10's. The slab is periodic in its plane, so two bonded atoms may be printed a cell apart.", "the path's start": "O125 6.86 0.42 14.76; O130 4.08 -0.01 14.77; F137 5.06 2.58 14.70; Al144 5.37 0.87 15.58; F153 5.32 1.69 17.01; H155 4.19 0.05 18.60; I156 5.04 -1.25 18.13", "the saddle": "O125 6.86 0.44 14.76; O130 4.07 -0.02 14.77; F137 5.08 2.57 14.68; Al144 5.38 0.75 15.66; F153 5.05 1.99 16.96; H155 5.20 1.21 17.77; I156 5.65 -0.67 17.93", "the path's end": "O125 6.82 0.44 14.70; O130 4.06 -0.03 14.77; F137 5.08 2.55 14.78; Al144 5.35 0.82 15.63; F153 4.02 1.87 16.86; H155 4.34 1.52 17.71; I156 6.16 0.04 17.92", "the deeper bound state": "O125 6.86 0.42 14.73; O130 4.07 -0.05 14.76; F137 5.05 2.56 14.80; Al144 5.36 0.86 15.53; Al145 0.93 2.13 15.77; F153 1.14 0.73 17.01; H155 1.40 -0.24 17.05; I156 5.27 1.16 17.95"}, "notes_on_the_results": {"doubts": ["Another proposed path, which might be lower, came to nothing in DFT. The path has a hump, at which no saddle was found."]}, "run_times": ["search for a molecule's low forms with the learned potential OrbMol-v2, 2 runs (2 atoms): 9 to 16 s each on 8 vCPUs (AMD EPYC).", "search for the step's paths with the learned potential PET-MAD and D3(BJ) (156 atoms): 3,539 s on 16 vCPUs (Intel Xeon).", "r²SCAN+rVV10 relaxation, with the learned potential PET-MAD choosing the steps, 12 runs (154 to 156 atoms): 126 to 509 s each on 16 vCPUs (AMD EPYC, Intel Xeon, Intel Xeon 6975P-C).", "r²SCAN+rVV10 single point, with a search for lower electronic states, 15 runs (154 to 156 atoms): 54 to 288 s each on 16 vCPUs (AMD EPYC, Intel Xeon, Intel Xeon 6975P-C, Intel Xeon Platinum 8488C).", "r²SCAN+rVV10 relaxation of a molecule in the DFT code, with the learned potential PET-MAD choosing the steps, 3 runs (2 atoms): 15 to 21 s each on 8 vCPUs (AMD EPYC).", "r²SCAN+rVV10 single point of a molecule in the DFT code, with a search for lower electronic states, 5 runs (2 atoms): 14 to 56 s each on 8 vCPUs (AMD EPYC).", "r²SCAN+rVV10 search for saddles and their ends in the DFT code, with the learned potential PET-MAD choosing the steps (156 atoms): 5,874 s on 16 vCPUs (Intel Xeon).", "rev-vdW-DF2 single point of a molecule in the DFT code, with a search for lower electronic states, 4 runs (2 atoms): 14 to 21 s each on 8 vCPUs (AMD EPYC).", "RPBE single point of a molecule in the DFT code, with a search for lower electronic states, 4 runs (2 atoms): 8 to 11 s each on 8 vCPUs (AMD EPYC).", "HSE06-D3(BJ) single point of a molecule in the DFT code, with a search for lower electronic states, 4 runs (2 atoms): 13 to 23 s each on 8 vCPUs (AMD EPYC, Intel Xeon).", "ωB97M-V single point of a molecule in the DFT code, with a search for lower electronic states, 4 runs (2 atoms): 36 to 90 s each on 8 vCPUs (AMD EPYC).", "rev-vdW-DF2 single point, with a search for lower electronic states, 4 runs (154 to 156 atoms): 57 to 114 s each on 16 vCPUs (AMD EPYC, Intel Xeon, Intel Xeon 6975P-C).", "RPBE single point, with a search for lower electronic states, 4 runs (154 to 156 atoms): 25 to 115 s each on 16 vCPUs (AMD EPYC, Intel Xeon).", "HSE06-D3(BJ) single point, with a search for lower electronic states, 2 runs (154 atoms): 15 to 18 s each on one H200.", "ωB97M-V single point, with a search for lower electronic states, 2 runs (154 atoms): 22 to 31 s each on one H200.", "rev-vdW-DF2 single points on 4 structures in the DFT code, with a search for lower electronic states (156 atoms): 426 s on 16 vCPUs (Intel Xeon).", "RPBE single points on 4 structures in the DFT code, with a search for lower electronic states (156 atoms): 251 s on 16 vCPUs (Intel Xeon).", "HSE06-D3(BJ) single points on 4 structures in the DFT code, with a search for lower electronic states (156 atoms): 70 s on one H100.", "ωB97M-V single points on 4 structures in the DFT code, with a search for lower electronic states (156 atoms): 120 s on one H100.", "r²SCAN+rVV10 force constants by finite differences in the DFT code, 5 runs (154 to 156 atoms): 257 to 859 s each on 16 vCPUs (AMD EPYC, Intel Xeon, Intel Xeon 6975P-C).", "r²SCAN+rVV10 force constants by finite differences in the DFT code, 2 runs (2 atoms): 35 to 41 s each on 8 vCPUs (AMD EPYC).", "search for bound states with the learned potential PET-MAD and D3(BJ) (156 atoms): 357 s on 16 vCPUs (Intel Xeon).", "HSE06-D3(BJ) single point, with a search for lower electronic states, 2 runs (154 to 156 atoms): 15 to 16 s each on one H100.", "ωB97M-V single point, with a search for lower electronic states, 2 runs (154 to 156 atoms): 31 to 41 s each on one H100.", "search for low forms with the learned potential PET-MAD and D3(BJ) (154 atoms): 1,200 s on 16 vCPUs (Intel Xeon).", "r²SCAN+rVV10 relaxation of a molecule in the DFT code, with the learned potential OrbMol-v2 choosing the steps, 2 runs (2 atoms): 12 s each on 16 vCPUs (AMD EPYC)."]}